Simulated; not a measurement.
{"formula": "Sr2RhIrO8", "space_group": "P-1", "property": "magnetic ordering temperature, exchange couplings and magnons", "method": {"name": "r²SCAN fit to collinear orders' energies, with a classical Monte Carlo", "program": "The DFT code and UppASD 6.0.2", "known_error": "On insulators in our tests, it came within a quarter of the measured ordering temperature for 8 of 17, and was mostly too high."}, "notes": ["The couplings are from the energies of collinear orders, with the relaxed crystal held. 14 runs were made, in cells of up to 24 atoms. The k-meshes have 60 to 75 points.", "They are fitted to E = −Σ J e·e over pairs of unit vectors, so a positive J favours parallel spins. There are 7 couplings, out to 8.9 Å, which take in those of longer bonds. They have as many terms as there are energies, so nothing tests the fit.", "The magnons are from linear spin-wave theory without anisotropy.", "The Curie–Weiss temperature is much rougher than an ordering temperature, and can have the wrong sign where couplings compete.", "A coupling's neighbours are the number of such pairs that an atom of its first site has, on average.", "With the same couplings, quantum spins S would have mean-field and Curie–Weiss temperatures (S + 1)/S times as large as these classical ones.", "The values leave out spin–orbit coupling.", "The remaining notes are on the crystal's structure and ground state.", "The ground state's two gaps alone don't show whether spin–orbit coupling has inverted the bands.", "The magnetic orders were compared without spin–orbit coupling, which is strong on Rh, and can change which is lowest.", "r²SCAN can choose the wrong magnetic order, or give one to a crystal that really has none."], "caution": "The crystal's structure or ground state is in some doubt; see the notes after the results.", "structure": {"cell": {"a": 5.22, "b": 6.097, "c": 6.138, "alpha": 76.14, "beta": 69.93, "gamma": 74.52}, "sites": [["Sr", "2i", 0.3813, 0.8225, 0.3391], ["Rh", "1a", 0, 0, 0], ["Ir", "1c", 0, 0.5, 0], ["O", "2i", 0.1938, 0.0307, 0.6788], ["O", "2i", 0.2121, 0.6789, 0.0684], ["O", "2i", 0.2127, 0.5301, 0.6992], ["O", "2i", 0.2273, 0.1881, 0.0557]], "relaxed_in": "r²SCAN", "starting_structure": "a calculated one from the Alexandria database"}, "values": {"neel_temperature_K": 8.9, "mean_field_temperature_K": 14, "curie_weiss_temperature_K": -19, "model_keeps_the_order": true, "magnon_bandwidth_meV": 4.2, "fastest_magnon_speed_km_per_s": 3.0, "slowest_magnon_speed_km_per_s": 0.76, "mean_spins_with_what_they_induce_μB": {"Rh": 2.0}, "chief_couplings": [{"pair": "Rh–Rh", "distance_Å": 5.22, "neighbours": 2, "spins": "parallel", "J_meV": -0.16}, {"pair": "Rh–Rh", "distance_Å": 6.1, "neighbours": 2, "spins": "opposed", "J_meV": -0.68}, {"pair": "Rh–Rh", "distance_Å": 6.14, "neighbours": 2, "spins": "opposed", "J_meV": -0.88}, {"pair": "Rh–Rh", "distance_Å": 6.55, "neighbours": 2, "spins": "opposed", "J_meV": -0.55}, {"pair": "Rh–Rh", "distance_Å": 6.89, "neighbours": 2, "spins": "opposed", "J_meV": 0.0}, {"pair": "Rh–Rh", "distance_Å": 7.54, "neighbours": 2, "spins": "parallel", "J_meV": -0.03}, {"pair": "Rh–Rh", "distance_Å": 8.9, "neighbours": 2, "spins": "parallel", "J_meV": -0.12}]}, "ground_state": {"method": "r²SCAN", "program": "dft", "energy_above_hull_meV_per_atom": 93, "magnetic_order": "antiferromagnetic"}, "notes_on_the_results": {"notes": ["All of one atom's couplings add up to: Rh +3.59 meV. In such a sum each counts as positive where it favours this order. In the model, parallel spins lie 4.2 meV per spin above this order, with the structure held.", "In the model this order is stable against every small turn, so no spiral, canting or other order lies lower.", "The remaining notes are on the crystal's structure and ground state.", "Without a U, the gap in r²SCAN of a compound with moments on an open d shell can be several times too narrow."]}, "run_times": {"this_property": ["r²SCAN single point, 14 runs (24 atoms, spin-polarised): from 13 s (60 k-points) to 40 s (72 k-points) on 16 vCPUs (AMD EPYC), summing to 5.8 min.", "UppASD, classical Heisenberg Monte Carlo temperature scan with the model's ground state and spin waves (2 spins and 14 couplings per cell, supercells of some thousands of spins): 21 s on 16 vCPUs (AMD EPYC).", "Together these used 98 vCPU-minutes."]}}